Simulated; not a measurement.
{"formula": "(NH4)2TeBr6", "space_group": "Fm-3m", "property": "band gap", "method": {"name": "HSE06, without phonons or spin–orbit coupling, but for the values that name the coupling", "program": "dft", "known_error": ""}, "notes": ["The change that spin–orbit coupling makes to the gap is from HSE06 made self-consistent with it."], "structure": {"cell": {"a": 10.635}, "sites": [["N", "8c", 0.25, 0.25, 0.25], ["H", "32f", 0.3057, 0.3057, 0.3057], ["Te", "4a", 0, 0, 0], ["Br", "24e", 0.2543, 0, 0]], "relaxed_in": "r²SCAN+rVV10", "starting_structure": "a calculated one from the Open Quantum Materials Database"}, "values": {"band_gap_eV": 2.33, "gap_type": "indirect", "valence_top_at": "X", "conduction_bottom_at": "L", "least_direct_gap_eV": 2.69, "least_direct_gap_at": "L", "band_gap_with_spin_orbit_eV": 2.24, "least_direct_gap_with_spin_orbit_eV": 2.58}, "ground_state": {"method": "r²SCAN+rVV10", "program": "dft", "energy_above_hull_meV_per_atom": 0, "band_gap_eV": 1.94, "band_gap_with_spin_orbit_eV": 1.86, "magnetic_order": "none"}, "run_times": {"this_property": ["HSE06 single point with band energies, 2 runs (17 atoms): 8 s (16 k-points, bands at 1 k-point) and 10 s (3×3×3 k-mesh, bands at 3 k-points) on 16 vCPUs (AMD EPYC).", "HSE06+SOC single point with band energies (17 atoms, 16 k-points, bands at 1 k-point): 34 s on 16 vCPUs (AMD EPYC).", "Together these used 14 vCPU-minutes."]}}